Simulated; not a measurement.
{"formula": "CuInW2O8", "space_group": "C2/c", "property": "point defect", "of": {"defect": "N on O's site", "site": ["O", "8f", 0.1419, 0.0502, 0.0563]}, "method": {"name": "DD-RSH-CAM supercell at one k-point, with the atoms held where r²SCAN left them after a search in PBEsol, and corrected for its size", "program": "VASP 6.6.1, with our DFT code for the band gap and the permittivities, and pydefect 0.10.1 for the correction", "known_error": "Four deep acceptors' levels were 0.4 to 1.2 eV deeper than measured."}, "notes": ["Only the nearest neighbours are listed, so longer bonds may be left out.", "The remaining notes are on the crystal's structure and ground state.", "r²SCAN puts Cu's and Ag's filled d levels too high, so such a compound's gap is typically 0.8 to 1.5 eV too narrow, and can close."], "caution": "Some of these results are doubtful; see the notes after them.", "structure": {"cell": {"a": 9.583, "b": 11.667, "c": 4.97, "beta": 91.46}, "sites": [["Cu", "4e", 0, 0.1554, 0.25], ["In", "4e", 0, 0.6619, 0.25], ["W", "8f", 0.2412, 0.0883, 0.7474], ["O", "8f", 0.1187, 0.1877, 0.5963], ["O", "8f", 0.1292, 0.3178, 0.1024], ["O", "8f", 0.1454, 0.4474, 0.5618], ["O", "8f", 0.1419, 0.0502, 0.0563]], "relaxed_in": "r²SCAN", "starting_structure": "a measured one from the Crystallography Open Database"}, "values": {"host_band_gap_eV": 2.51, "stable_charges": [0, -1], "transition_levels": [{"charges": "0/-1", "above_valence_band_eV": 2.12, "below_conduction_band_eV": 0.39}]}, "ground_state": {"method": "r²SCAN", "program": "our DFT code", "energy_above_hull_meV_per_atom": 0, "magnetic_order": "none"}, "notes_on_the_results": {"notes": ["Charges from +1 to −1 were calculated, in a supercell of 96 atoms whose images lie 9.9 Å apart. There, at one mean-value k-point, away from Γ, VASP relaxed ten defect structures with PBEsol, and then, with r²SCAN, the best at each charge that the defect held. A relaxation stops, often at its first step in the second functional, once it is predicted to gain under 4 meV more in the first or 8 meV in the second, and that gain is counted. One that runs out of steps may have up to 50 meV left. The size correction (after Kumagai and Oba) uses a static permittivity of 14 to 22 by axis. Of three sites it is on the one that is lowest at a charge of −1, by 0.06 and 0.17 eV in PBEsol. Its other charges were started only there, and on another site its levels may differ. Of the four sites that O has, only three were calculated.", "VASP then ran DD-RSH-CAM on two of the defect's structures and on the perfect cell, with the atoms held. Those are the states that were stable in r²SCAN or might become so, and the hybrid hasn't tested any other charge. The valence-band top is the perfect cell's highest level, moved by r²SCAN's step from its k-point to the true top, and the gap of 2.5 eV is DD-RSH-CAM's by our DFT code. These values leave out spin–orbit coupling, which hardly changes the ground state's gap. DD-RSH-CAM's share of exact exchange falls from 100% at short range to 13% at long range, which is the inverse of the crystal's electronic permittivity, and is half way between at 0.4 Å. Where a band edge is made of d levels whose shell isn't full, DD-RSH-CAM's gap can be far too wide: by 1 to 3 eV in the monoxides from MnO to NiO (Liu et al., 2020, J. Phys.: Condens. Matter 32, 015502). In our tests it is 0.7 eV too wide in TiO₂, whose shell is empty, and in LiCoO₂, whose cobalt has no moment, it is 6.5 eV where HSE06 gives 4.2. In our tests DD-RSH-CAM gives Cu₂O its measured gap, but makes those of CuCl, CuBr and CuI 0.5 to 0.8 eV too wide.", "As the Fermi level rises through the gap, the defect's charge goes from 0 to −1. (0/−1) lies 2.12 eV above the valence-band top and 0.39 eV below the conduction-band bottom. No positive state was found to be stable in the gap.", "Counting from the valence-band top, the study from r²SCAN's energies, in HSE06's gap of 1.7 eV, has (0/−1) shallow, about 0.09 eV from the valence-band top by a hydrogen-like model.", "At a charge of −1, it has 2 W at 1.84 to 2.02 Å and 1 Cu at 1.93 Å, where O had 2 W at 1.88 to 2.09 Å and 1 Cu at 2.09 Å. At a charge of 0, with one unpaired electron and 82% of the atoms' spin on one Cu, it has 2 W at 1.84 to 2.02 Å and 1 Cu at 1.94 Å, where O had 2 W at 1.88 to 2.09 Å and 1 Cu at 2.09 Å.", "At a charge of 0, DD-RSH-CAM leaves a force of 2.6 eV/Å, net of any in the perfect cell, on an atom, so that state might gain up to some tenths of an eV by relaxing."]}, "run_times": {"this_property": ["Our DFT code, r²SCAN DFPT permittivity and Born charges with their ground state (24 atoms, 80 k-points, further k-points of its own for the field's response): 4.1 min on 16 vCPUs (AMD EPYC).", "Our DFT code, RPA@r²SCAN dielectric matrix at one q-point with its ground state (24 atoms, 2 k-points, 1,159 empty bands, 150 eV screening cutoff): 29 s on 16 vCPUs (AMD EPYC).", "Our DFT code, DD-RSH-CAM single point (24 atoms, 54 k-points): 3.2 min on 16 vCPUs (AMD EPYC).", "Our DFT code, DD-RSH-CAM's screened stand-in single point with band energies (24 atoms, 54 k-points, bands at 4 k-points): 5.0 min on 16 vCPUs (AMD EPYC).", "Our DFT code, r²SCAN single point (24 atoms, 36 k-points): 14 s on 4 vCPUs (AMD EPYC).", "Our DFT code, HSE06 single point with band energies (24 atoms, 54 k-points, bands at 4 k-points): 4.3 min on 16 vCPUs (AMD EPYC).", "Our DFT code, r²SCAN single point with band energies (24 atoms, 90 k-points, bands at 4 k-points): 10 s on 16 vCPUs (AMD EPYC).", "Our DFT code, r²SCAN DFPT Γ-point phonons, permittivity and Born charges with their ground state (24 atoms, 80 k-points, further k-points of its own for the field's response): 4.9 min on 16 vCPUs (AMD EPYC).", "pydefect, finite-size charge corrections, 11 runs: 2 to 3 s each on 4 vCPUs, summing to 24 s.", "Its runs, timed or not, include those on the perfect crystal, and the semilocal search for the defect's structures."]}}